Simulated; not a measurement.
{"formula": "Ba8PdN2", "space_group": "C2/m", "property": "relaxed structure and formation energy", "method": {"name": "r²SCAN+rVV10", "program": "dft", "known_error": "On crystals of molecules or chains in our tests, it missed measured formation enthalpies by 0.07 eV per atom and volumes by 3% on average. Its competing phases and elements may have used any of our builds. Put on one zero, their energies agreed within 0.13 meV per atom in nine of ten, but about one magnetic run in fifty ended in another state."}, "notes": ["The hull is built from a list of measured and predicted phases of these elements, in the same method. Most of those were relaxed by a learned potential and then loosely by DFT, which in a few left the potential's cell as it was.", "In our tests the cohesive energies of 22 transition metals missed by 0.4 eV per atom on average, and a compound carries its elements' errors in proportion.", "The states at the Fermi level are averaged over about 0.1 eV.", "A label such as Ba1 counts that element's sites, in the structure's order.", "The formation energy is relative to bcc Ba, fcc Pd (ferromagnetic in r²SCAN+rVV10, unlike the real metal; the moments lower that metal by about 10 meV per Pd atom) and N₂ molecules.", "Our list of phases has no other structure of this formula, so none was compared.", "r²SCAN+rVV10 can give a metal moments that are too large, or that the real one lacks, and can choose the wrong order."], "caution": "Some of these results are doubtful; see the notes after them.", "values": {"formation_energy_eV_per_atom": -0.415, "energy_above_hull_meV_per_atom": 51, "cohesive_energy_eV_per_atom": 3.31, "band_gap_eV": 0.0, "states_at_fermi_level_per_eV_per_atom": 0.47, "unenhanced_sommerfeld_coefficient_mJ_per_K2_per_mol_of_atoms": 1.11, "density_g_per_cm3": 3.69, "volume_Å3_per_atom": 50.46, "magnetic_order": "ferromagnetic", "kind_of_order_is_decided_in_this_method": false, "net_moment_μB_per_formula_unit": 0.42, "dimensions_of_bonding": 1, "is_polar": false, "nearest_neighbours_Å": {"Ba–N": 2.45, "Ba–Pd": 3.11}, "neighbours": {"Ba1": "1 N at 2.50 Å and 1 Pd at 3.29 Å (N–Ba–Pd 139°)", "Ba2": "1 N at 2.45 Å", "Ba3": "1 N at 2.51 Å and 1 Pd at 3.11 Å (N–Ba–Pd 88°)", "Pd": "6 Ba (4 at 3.11 and 2 at 3.29 Å) [octahedron, angles 79 to 101°]", "N": "4 Ba (1 at 2.45, 1 at 2.50 and 2 at 2.51 Å) [NBa₄ tetrahedron, angles 104 to 116°]"}, "shortest_distances_of_other_pairs_Å": {"Ba–Ba": 3.96}, "lowest_mixture_of_other_formulas": [{"formula": "Ba2N", "space_group": "R-3m", "share_of_atoms": 0.545, "formation_energy_eV_per_atom": -0.637, "structure_is_from": "the Materials Project"}, {"formula": "Ba4Pd", "space_group": "C2/c", "share_of_atoms": 0.455, "formation_energy_eV_per_atom": -0.261, "structure_is_by_analogy": true}], "energy_above_that_mixture_meV_per_atom": 51}, "structure": {"cell": {"a": 14.414, "b": 10.537, "c": 7.31, "beta": 89.63}, "sites": [["Ba", "4i", 0.1735, 0, 0.2907], ["Ba", "4i", 0.3605, 0, 0.7289], ["Ba", "8j", 0.1141, 0.1879, 0.7595], ["Pd", "2a", 0, 0, 0], ["N", "4i", 0.1988, 0, 0.6285]], "relaxed_in": "r²SCAN+rVV10", "before_relaxation": {"source": "a calculated one from the Alexandria database", "space_group": "C2/m", "cell": {"a": 15.002, "b": 10.526, "c": 7.436, "beta": 91.34}, "sites": [["Ba", "4i", 0.1686, 0, 0.2948], ["Ba", "4i", 0.3513, 0, 0.7327], ["Ba", "8j", 0.1111, 0.1905, 0.7613], ["Pd", "2a", 0, 0, 0], ["N", "4i", 0.1934, 0, 0.635]]}}, "notes_on_the_results": {"notes": ["DFT reaches this structure both by itself and after a learned potential has taken the relaxation's first steps. No distortion of lower symmetry was looked for, except any that an order of spins or orbitals brings, so the crystal may be unstable against one.", "The strongest bonds, judged by their lengths, form chains, and the shortest contact between those is Ba–Ba at 4.51 Å.", "The magnetic order is undecided, since no order with opposed spins was tried.", "The Ba–Ba contact of 4.51 Å isn't counted as a bond, but is at most 5% longer than the bonds in Ba metal, so the crystal's bonding may well be three-dimensional after all."]}, "run_times": {"relaxation_and_ground_state": ["The learned potential PET-MAD, first guess at the structure, which DFT may not use (11 atoms): 14 s on 4 vCPUs (AMD EPYC).", "r²SCAN+rVV10 single point, 2 runs (11 atoms, 24 k-points, spin-polarised): 44 to 51 s each on 4 vCPUs (AMD EPYC).", "r²SCAN+rVV10 single point, 3 runs (11 atoms, 72 k-points, light settings): from 7 s to 27 s (spin-polarised) on 16 vCPUs (AMD EPYC), summing to 61 s.", "r²SCAN+rVV10 relaxation, 5 runs (11 atoms): from 27 s (72 k-points, 7 steps) to 94 s (64 k-points, spin-polarised, 7 steps) on 16 vCPUs (AMD EPYC), summing to 4.2 min.", "r²SCAN+rVV10 single point with band energies (11 atoms, 180 k-points, bands at 133 k-points, spin-polarised): 75 s on 16 vCPUs (AMD EPYC).", "Together these used 1.8 vCPU-hours."]}}